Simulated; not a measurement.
{"formula": "TlCuAsO4", "space_group": "C2/c", "property": "magnetic ground state among collinear orders", "method": {"name": "r²SCAN+U (U = 3 eV on Cu)", "program": "dft", "known_error": "It can choose the wrong order, or give one to a crystal that really has none, and on three antiferromagnets of divalent Cu in our tests, r²SCAN with a U made the strongest coupling 1.3 to 1.9 times the measured one. Its competing phases and elements may have used one too. Put on one zero, their energies agreed within 0.13 meV per atom in nine of ten, but about one magnetic run in fifty ended in another state."}, "notes": ["The moments are spins alone, and a site's is that within a sphere whose radius is about 0.4 of its atom's shortest bond.", "A label such as O1 counts that element's sites, in the structure's order.", "The values with spin–orbit coupling rest on a further run, with no atom moved and the spins started along c. All the others leave it out.", "In our tests on ten oxides and oxychlorides of divalent Cu, the gap in r²SCAN with a U missed measured ones by 0.4 eV on average, and was from 1.0 too narrow to 0.4 too wide.", "Where Cu is beyond divalent, the gap and the moments can be false: r²SCAN with a U gave both to LaCuO₃, whose films are paramagnetic metals (Wang et al., arXiv:2504.07369, 2025)."], "caution": "Some of these results are doubtful; see the notes after them.", "structure": {"cell": {"a": 6.904, "b": 7.129, "c": 18.314, "beta": 92.97}, "sites": [["Tl", "8f", -0.0005, 0.2027, 0.0622], ["Cu", "8f", 0.249, 0.0776, 0.7496], ["As", "8f", 0.0239, 0.3274, 0.8545], ["O", "8f", 0.1064, 0.128, 0.6592], ["O", "8f", 0.1065, 0.4723, 0.1602], ["O", "8f", 0.1315, 0.3331, 0.9376], ["O", "8f", 0.1965, 0.3274, 0.7885]], "relaxed_in": "r²SCAN+U (U = 3 eV on Cu)", "starting_structure": "a calculated one from the Materials Project"}, "values": {"magnetic_order": "antiferromagnetic", "kind_of_order_is_decided_in_this_method": true, "net_moment_μB_per_formula_unit": 0.0, "site_moments_μB": {"Cu": [0.69, -0.69], "O1": [0.07, -0.07], "O2": [0.06, -0.06]}, "with_spin_orbit": {"sizes_of_spin_moments_μB": {"Cu": 0.69}}, "without_it_on_the_same_k_points": {"sizes_of_spin_moments_μB": {"Cu": 0.69}}, "list_of_orders": [{"order": "the ground state's order (spins opposed in all of the Cu–Cu pairs at 3.46 Å, all at 3.55 Å and none at 9.24 Å)", "energy_meV_per_magnetic_atom": -26}, {"order": "spins opposed in all of the Cu–Cu pairs at 3.46 Å, all at 3.55 Å and all at 9.24 Å", "energy_meV_per_magnetic_atom": -26}, {"order": "spins opposed in all of the Cu–Cu pairs at 3.46 Å, all at 3.55 Å and half at 9.24 Å", "energy_meV_per_magnetic_atom": -26}, {"order": "spins opposed in none of the Cu–Cu pairs at 3.46 Å, all at 3.55 Å and all at 9.24 Å", "energy_meV_per_magnetic_atom": -25}, {"order": "parallel spins", "energy_meV_per_magnetic_atom": 0}]}, "ground_state": {"method": "r²SCAN+U", "program": "dft", "energy_above_hull_meV_per_atom": 0}, "notes_on_the_results": {"notes": ["By their coarse meshes of k-points, the list's energies can be several meV off.", "Spins are opposed in all of the Cu–Cu pairs at 3.44 Å and in all at 3.47 Å.", "This is the lowest state found from 16 collinear starts. The list's distances and energies, per Cu, are from rougher runs with fewer k-points, on the structure relaxed from parallel spins. With the two compared states relaxed and with the full k-points, this state lies 27 meV per Cu below parallel spins. The list leaves out further states, from −25 up.", "The electrons with a U may settle in several states, and this is the lowest that a search found in this cell."]}}